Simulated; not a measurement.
{"film": "amorphous In–Ga–Zn oxide (In:Ga:Zn = 1:1:2)", "defect": "one added H", "method": "Plane-wave PAW DFT in VASP 6.6.1, with the potentials In_d, Ga_d_GW, Zn, O and H, at 450 eV, in a periodic amorphous cell of about 72 metal atoms, made self-consistent at the one k-point (¼, ¼, ¼). Each run begins with a rough one in PBEsol, which in a charged cell gives a BRMIX warning, as it starts from neutral atoms. Every run is a single point at a structure that r²SCAN relaxed in our DFT code, in a cell that a learned potential had quenched. A defect's structure is a minimum from a search about one site. It needn't be the lowest there, nor its charge the stable one. The cell has one defect for about 100 O, and a uniform background cancels any charge. Its O are matched to the perfect film's by the least movement, which also names any vacant site, and a distance from the defect is from the nearest of that site and its H. r²SCAN and LAK are meta-GGAs, and HSE06 is a screened hybrid. A quadrupole coupling, as NMR sees it, is C_Q = eQV_zz/h, where V_zz is the largest principal value in size of the electric field gradient at the nucleus, with the atoms at rest and no spin. η is that tensor's asymmetry, from 0 to 1, and near 1 the sign of C_Q means little. Q is 2.85783 for ²H, −25.58 for ¹⁷O, 772 for ¹¹⁵In, 107 for ⁷¹Ga and 122 for ⁶⁷Zn, in mb (Pyykkö, Mol. Phys. 116, 1328, 2018), the last good to 8%. The cores are frozen, so their polarisation is left out. The atoms described are any H, any hydroxyl's O, the nearest metal to any H on metal and, where electrons are trapped, the nearby metal or pair of metals whose spheres gain most s electrons in r²SCAN. Beside an H, those must also match the metals that hold the electrons in our DFT code. If that leaves no O or no metal, the most changed one is added, which is that within 4 Å whose 1s level the defect moves most, up or down. In, Ga and Zn count as bonded to O within 2.65, 2.35 and 2.5 Å, and to H within 2.45, 2.2 and 2.25, and H to O within 1.3.", "film's_making": "The film is modelled by 8 cubic, periodic and stoichiometric cells of 162 atoms, with no surface and no hydrogen of their own. A learned potential cooled each from a melt, at 30 K/ps from 1,900 to 700 K, at no pressure. Most compositions were cooled more slowly, but those like this one then tend to crystallise. r²SCAN relaxed the cells to zero pressure, though a cube keeps a shear stress of about 1 GPa, and aged them: it put a vacancy (neutral, and +2) or a proton at each O, or a hydride beside each metal atom, relaxed, undid that and relaxed again, and kept any form that was over 0.04 eV lower with no O–O or metal–metal bond. A wider search can still find lower ones. A sputtered or ALD film isn't made so, and its structure may differ.", "known_errors": "Against PySCF's r²SCAN with all electrons in 11 small molecules, the gradients at In, Ga and Zn were on average 10 to 12% too small with the usual potentials, and 2 to 4% with semicore ones, which free the next s and p shells. With either they were about 4% too small at O, and 3% too large at H. In four cells of amorphous InGaZnO₄, semicore potentials raised In's by 10%, Ga's by 9% and Zn's by 4%. No value here is corrected for that. In five defects' cells with the usual potentials, a cutoff of 600 eV or four k-points moved an element's in r²SCAN by under 1% on average. No larger cell was tried, and no second code has repeated a film.", "lab_check": "Against seven measured couplings of Zn, Ga and O in crystalline oxides and hydroxides, r²SCAN's median miss was 20%, which misses our bar of 15%, LAK's 20% and HSE06's 18%. r²SCAN's were 20 to 26% too small at three Ga, 43% at the one Zn, and up to 17% too large at three O. With semicore potentials, which we tried afterwards, its median miss was 18%. We found none at In or H, or in a film.", "series": "Quadrupole couplings: added H atoms in amorphous In–Ga–Zn oxide (In:Ga:Zn = 1:1:2)", "cell": {"name": "cell 7, site 139", "atoms_with_no_defect": "In18 Ga18 Zn36 O90", "side_Å": 12.91, "film's_density_g/cm³": 5.67}, "charge": "−1", "hydrogen_is": "a hydroxyl", "atoms_within_4_Å_of_the_defect_or_described_below,_by_their_numbers_in_this_cell,_xyz_in_Å": "H 162: 0.00 0.00 0.00; O 117: -0.20 0.97 0.00; O 136: 0.01 -1.97 -0.29; Zn 63: -1.49 1.06 -1.55; Zn 65: -0.88 1.30 1.88; Zn 56: 1.43 1.99 -0.55; O 157: 1.76 0.50 -1.85; Zn 64: 1.33 -2.21 1.10; In 17: 0.55 -1.49 -2.48; O 114: -2.08 -1.55 1.62; O 139: 0.86 0.79 2.83; O 76: -1.05 -0.19 -2.89; O 94: 2.82 -0.87 0.98; Ga 23: -1.41 -2.86 0.55; Zn 54: 2.67 0.80 2.07; In 15: 3.34 -0.72 -1.09; O 123: -3.27 1.30 -0.79; In 10: -3.41 0.40 1.20; O 113: 2.57 2.53 1.00; O 110: 0.65 -2.21 2.95; O 92: 2.39 -2.37 -2.02; Ga 34: 0.48 -0.64 3.91; O 149: -1.71 2.96 -2.07", "about_this_form": ["In r²SCAN this form's highest filled level lies over the conduction edge or within 0.3 eV of it, so in a larger cell the band may take its electrons.", "Its H is bonded as at charge +1, and metals nearby trap the two further electrons. Except in Ga-rich films with no In, such forms nearly always lie over their site's form at +1 in HSE06, even with the Fermi level at the conduction edge.", "The film doesn't go back once this defect is undone, so its changes include a lasting rearrangement."], "nuclei": [{"nucleus": "²H of atom 162", "is": "a hydroxyl's H", "neighbours_(and_how_many_O_each_metal_has)": "nearest O at 0.987 and 1.99 Å; its O has Zn at 2.01 Å (4 O), Zn at 2.02 Å (4 O), Zn at 2.03 Å (3 O)", "C_Q_MHz": {"r²SCAN": 0.233, "LAK": 0.232, "HSE06": 0.234}, "η": {"r²SCAN": 0.03, "LAK": 0.03, "HSE06": 0.03}}, {"nucleus": "¹⁷O of atom 117", "is": "a hydroxyl's O", "neighbours_(and_how_many_O_each_metal_has)": "Zn at 2.01 Å (4 O), Zn at 2.02 Å (4 O), Zn at 2.03 Å (3 O); H at 0.987 Å", "from_the_defect_Å": 0.99, "in_the_perfect_film": "Zn at 1.90 Å (4 O), Zn at 1.91 Å (4 O), Zn at 1.94 Å (4 O), In at 2.58 Å (6 O)", "moved_from_there_Å": 1.13, "in_the_perfect_film_in_r²SCAN": {"C_Q_MHz": 1.77, "η": 0.17}, "C_Q_MHz": {"r²SCAN": -5.25, "LAK": -5.64, "HSE06": -5.36}, "η": {"r²SCAN": 0.13, "LAK": 0.13, "HSE06": 0.17}}, {"nucleus": "¹¹⁵In of atom 10", "is": "a metal with a share of the trapped electrons", "neighbours": "O at 2.13, 2.18, 2.31, 2.39 and 2.46 Å; nearest metal Zn at 2.77 Å", "from_the_defect_Å": 3.63, "in_the_perfect_film": "O at 2.07, 2.08, 2.11, 2.22, 2.32 and 2.39 Å; nearest metal Ga at 2.98 Å", "moved_from_there_Å": 0.24, "s_electrons_gained_in_r²SCAN": 0.11, "in_the_perfect_film_in_r²SCAN": {"C_Q_MHz": -279, "η": 0.82}, "C_Q_MHz": {"r²SCAN": -272, "LAK": -278, "HSE06": -301}, "η": {"r²SCAN": 0.5, "LAK": 0.47, "HSE06": 0.46}}, {"nucleus": "⁶⁷Zn of atom 65", "is": "a metal with a share of the trapped electrons", "neighbours": "O at 2.03, 2.04 and 2.04 Å; nearest metal In at 2.77 Å", "from_the_defect_Å": 2.45, "in_the_perfect_film": "O at 1.90, 1.96, 1.97 and 2.07 Å; nearest metal Ga at 2.97 Å", "moved_from_there_Å": 0.35, "s_electrons_gained_in_r²SCAN": 0.06, "in_the_perfect_film_in_r²SCAN": {"C_Q_MHz": 30.9, "η": 0.3}, "C_Q_MHz": {"r²SCAN": 13.8, "LAK": 14.4, "HSE06": -15.0}, "η": {"r²SCAN": 0.96, "LAK": 1.0, "HSE06": 0.96}}], "other_atoms_within_4_Å": {"columns": "the atom (and its neighbours), its distance from the defect in Å, C_Q in MHz in the perfect film in r²SCAN, the same here in r²SCAN, LAK and HSE06, and η here in r²SCAN", "rows": ["O 136 (InGaZn) 1.99 5.50 4.61 4.30 4.83 0.66", "Zn 63 (4 O) 2.39 -29.3 -20.9 -21.1 -21.5 0.25", "Zn 56 (4 O) 2.52 10.1 -17.8 -18.1 -18.4 0.91", "O 157 (In2Zn2) 2.60 1.98 2.59 2.52 2.63 0.17", "Zn 64 (4 O) 2.81 19.2 -11.4 -11.5 -11.9 0.95", "In 17 (6 O) 2.94 -246 -252 -251 -266 0.65", "O 114 (InGa2, was InGaZn) 3.06 3.98 4.76 4.44 4.85 0.76", "O 139 (GaZn3) 3.06 -1.89 -1.30 -1.22 -1.36 0.46", "O 76 (InGaZn) 3.08 5.39 5.01 4.59 5.25 0.35", "O 94 (In2Zn2) 3.11 1.77 2.02 1.89 2.12 0.19", "Ga 23 (4 O) 3.24 21.1 9.3 9.2 9.6 0.66", "Zn 54 (4 O) 3.48 -9.7 -10.0 -10.1 -10.3 0.89", "In 15 (6 O) 3.59 147 130 131 137 0.57", "O 123 (In2Zn2) 3.61 -1.83 -2.54 -2.44 -2.52 0.60", "O 113 (GaZn3) 3.74 -2.21 -1.97 -1.90 -2.08 0.71", "O 110 (In2GaZn) 3.75 2.68 2.87 2.69 2.95 0.61", "O 92 (In2Zn, was In2Zn2) 3.93 -2.55 3.29 3.06 3.50 0.78", "Ga 34 (4 O) 3.99 -9.9 -11.4 -11.3 -11.8 0.77", "O 149 (InZn3) 3.99 3.22 2.93 2.91 2.96 0.81"]}, "run_times": ["r²SCAN ground state, with core levels and field gradients, in VASP, 2 runs (162 to 163 atoms): 706 to 710 s each on 16 vCPUs (AMD EPYC).", "LAK ground state, with core levels and field gradients, in VASP (163 atoms): 886 s on 16 vCPUs (AMD EPYC).", "HSE06 ground state, with core levels and field gradients, in VASP (163 atoms): 2,997 s on 16 vCPUs (AMD EPYC)."]}